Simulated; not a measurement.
{"material": "amorphous SiO₂/largely crystalline HfO₂ with an oxide layer of 75% Pa and 25% B", "family": "dipole layers between amorphous silica and largely crystalline hafnia", "design": {"dopant": "B", "codopant": "Pa", "share": 75}, "added_cations_1e14_per_cm2": {"B": 1.81, "Pa": 5.44}, "method": "Learned potentials made this structure. NEP89 quenched the two films, and PET-MAD relaxed them, and then, with every mass set to 25 u, melted the middle of the stack at 5000 K, held it at 3200 K for 4.5 ps, cooled it to 1400 K in 9 ps and then to 100 K, and relaxed it. r²SCAN at 500 eV (PAW, Γ point, dipole correction) then relaxed it for up to 12 steps, towards 0.12 eV/Å. Atoms tagged 0 stayed where the potentials put them, and those tagged 2 moved as one body. The undoped stacks' and crystalline oxides' values were calculated beforehand in the DFT code, with the same PAW files. A threshold shift is the vacuum step of a blank, which is the same stack with a layer of HfO₂, less this stack's.", "check_against_measurements": "This method missed its check: for six elements, differences between mean shifts were 0.32 V off, where 0.25 was allowed and predicting no change gives 0.44. That supports a large change's direction, and not its size. The other quantities are unchecked. No measured shift was compared for B. No measured shift was compared for Pa.", "limits": "There is no silicon channel, gate metal or fixed charge, and the layer was put at the interface by hand. The potentials have no explicit long-range electrostatics. PET-MAD's energies favour large dipoles more than r²SCAN's do, so it probably exaggerates differences between layers. The slab's free faces can set its gap. The melt's height is fixed by an assumed volume for each oxide, which the added thickness mostly repeats.", "note": "This is one small glass. Its step scatters from glass to glass by 0.6 to 1.2 V, depending on the layer, so only the mean of many is a prediction. A state's shares are as the DFT code divides it among the atoms, and another division would give other shares.", "zero_of_the_shifts": "The blank only adds HfO₂ to HfO₂, which should shift nothing, yet its vacuum step lies 0.26 ± 0.05 V from that of the stack with no layer, for an unknown cause. So the zero of these shifts is unsure by about that much, and those from the blank were mostly more negative than the measured ones. This layer's mean shift is negative from the blank and positive from the stack with no layer, so the calculation doesn't show which way it moves a threshold.", "threshold_shift_of_all_cells_V": {"mean": -0.244, "standard_error": 0.064, "cells": 126, "mean_from_the_stack_with_no_layer": 0.022}, "r2SCAN": {"vacuum_step_hafnia_less_silica_eV": -1.291, "slab_gap_eV": 2.606, "highest_filled_state_shares": {"O": 0.96, "Si": 0.0, "Hf": 0.04, "Pa": 0.0, "B": 0.0}, "lowest_empty_state_shares": {"O": 0.09, "Si": 0.0, "Hf": 0.01, "Pa": 0.91, "B": 0.0}, "threshold_shift_V": 0.12, "largest_force_left_eV_per_angstrom": 0.082, "dopants": {"B": {"effective_coordination_number": 2.96, "oxygen_bond_angstrom": 1.373, "share_of_its_oxygens_on_Si": 0.0, "share_of_its_oxygens_on_Hf": 0.83}, "Pa": {"effective_coordination_number": 5.26, "oxygen_bond_angstrom": 2.162, "share_of_its_oxygens_on_Si": 0.15, "share_of_its_oxygens_on_Hf": 0.74}}, "Si_O_Si_bridges": 43, "oxygens_on_one_Si": 10, "O_O_bonds": 0}, "structure_from_the_learned_potentials": {"cell_angstrom": [10.5, 10.5, 29.0], "elements": "O O O O O Si Si O O O O O O O Si O O Si O O O Si Si Si Si O O Si O O O Si O Si O O O O O O O Si O O O Si O Si O O Si Si O O Si O Si O O Si Si O O O Si O Si O O Si O Si Hf Hf Hf Hf Hf O O O O Hf O O Hf O Hf Hf Hf O O O O Hf O Hf O O O O O O O O O O O O O O O Hf Hf O Hf O Hf O O O Hf O Hf O O O O Hf O Hf O Hf Hf Hf O O O O O O O O O Hf O O O O O O O O Pa O Pa O Pa Pa O Pa O Pa B O O B O O O O", "tags": "11101111001111100001111010001011000001101101100001000001001011000110000121212121212221212211122211122221221121121221221211112211111121221221221111111111111111111111111111", "positions_angstrom": [[7.682, 5.179, 14.781], [2.419, 10.003, 10.189], [2.064, 4.662, 9.799], [6.349, 4.383, 5.488], [6.772, 8.826, 9.202], [6.616, 8.614, 10.84], [3.119, 5.022, 10.972], [5.776, 7.246, 11.106], [3.03, 7.819, 5.84], [0.044, 4.913, 8.219], [0.045, 7.856, 11.954], [6.981, 4.772, 10.885], [0.864, 10.348, 12.268], [8.077, 8.28, 11.461], [6.327, 1.55, 15.225], [4.617, 9.996, 6.009], [5.6, 1.878, 5.494], [1.66, 4.864, 8.275], [2.139, 3.711, 7.243], [2.667, 6.195, 11.947], [9.306, 2.777, 16.49], [0.335, 9.025, 13.044], [2.586, 9.848, 8.586], [7.954, 4.515, 5.752], [5.957, 5.861, 10.262], [3.749, 8.804, 8.189], [10.024, 2.492, 7.174], [2.183, 3.877, 5.622], [4.256, 2.232, 9.922], [4.959, 3.397, 7.568], [9.601, 9.535, 13.942], [8.586, 4.481, 10.898], [3.728, 3.622, 5.192], [8.817, 10.15, 5.888], [9.662, 0.844, 5.157], [1.021, 2.878, 5.026], [1.15, 9.013, 8.187], [7.203, 6.937, 16.314], [6.473, 6.278, 8.798], [2.187, 6.271, 7.68], [9.288, 5.944, 10.71], [3.215, 2.2, 11.174], [5.723, 0.973, 7.967], [9.641, 8.224, 9.441], [10.403, 0.222, 9.766], [6.803, 7.678, 8.039], [1.872, 5.429, 5.213], [10.202, 9.527, 8.671], [5.679, 7.827, 6.87], [5.992, 9.865, 11.627], [5.149, 3.364, 5.94], [10.038, 2.383, 5.546], [9.385, 9.998, 7.39], [8.171, 4.303, 7.368], [5.798, 0.552, 6.385], [3.103, 0.876, 8.044], [9.48, 3.697, 8.116], [8.848, 3.365, 5.006], [8.986, 3.877, 12.342], [4.233, 8.568, 6.675], [9.385, 7.537, 10.875], [9.026, 3.464, 9.676], [7.244, 10.468, 6.005], [8.555, 5.945, 5.236], [9.135, 7.288, 5.955], [3.225, 3.656, 11.864], [4.434, 1.917, 8.354], [8.223, 7.359, 7.314], [0.26, 7.228, 6.133], [1.817, 6.752, 6.168], [8.934, 8.699, 5.154], [1.166, 0.372, 10.786], [0.99, 1.343, 23.558], [6.426, 8.926, 16.682], [3.584, 3.094, 22.473], [2.933, 8.9, 15.428], [8.833, 6.593, 22.449], [2.598, 0.475, 15.164], [2.468, 4.842, 22.177], [3.297, 6.836, 20.27], [7.713, 4.844, 22.165], [4.952, 10.483, 13.185], [4.955, 3.098, 23.946], [7.397, 10.088, 23.983], [6.249, 1.342, 23.569], [3.275, 4.948, 17.589], [3.585, 6.595, 22.47], [6.37, 1.184, 18.73], [8.831, 10.093, 22.448], [2.142, 3.091, 23.994], [3.584, 1.166, 12.342], [3.069, 9.248, 17.532], [0.293, 10.16, 16.808], [6.25, 4.843, 23.566], [10.2, 3.093, 23.924], [0.994, 4.841, 23.56], [8.479, 3.363, 20.341], [5.669, 5.116, 16.01], [2.402, 6.845, 15.762], [4.995, 1.35, 21.987], [4.995, 8.344, 21.986], [7.398, 6.593, 23.98], [2.14, 6.594, 23.986], [5.168, 10.428, 17.548], [7.714, 8.343, 22.162], [10.242, 1.347, 21.968], [8.349, 1.282, 18.605], [5.6, 8.156, 18.6], [10.242, 8.347, 21.97], [1.298, 3.448, 16.005], [0.448, 1.61, 18.949], [6.251, 8.341, 23.564], [9.468, 3.079, 18.539], [7.398, 3.094, 23.982], [0.994, 8.344, 23.557], [8.741, 9.733, 20.374], [3.583, 10.096, 22.469], [4.954, 10.096, 23.941], [6.286, 2.208, 16.715], [2.139, 10.094, 23.99], [8.505, 6.489, 17.952], [5.444, 5.446, 18.787], [2.34, 2.482, 18.791], [4.742, 8.041, 16.081], [10.201, 6.594, 23.924], [4.954, 6.595, 23.946], [3.164, 3.13, 20.326], [6.84, 4.621, 20.126], [7.473, 6.54, 20.216], [1.285, 5.269, 16.874], [9.833, 6.975, 19.413], [6.998, 8.582, 20.089], [8.831, 3.094, 22.45], [5.083, 3.877, 17.444], [2.466, 1.346, 22.174], [10.242, 4.842, 21.972], [8.052, 10.258, 16.455], [2.469, 8.347, 22.176], [4.992, 4.848, 21.987], [0.757, 4.128, 18.548], [10.198, 10.099, 23.923], [7.713, 1.343, 22.171], [9.892, 5.88, 16.737], [2.035, 6.209, 13.823], [4.499, 5.226, 10.191], [7.736, 1.919, 14.477], [7.92, 4.616, 18.29], [5.022, 1.993, 14.34], [1.668, 1.902, 10.754], [1.696, 6.869, 18.215], [1.09, 9.182, 19.681], [6.082, 10.397, 14.985], [9.316, 3.859, 14.462], [0.348, 5.353, 14.16], [1.158, 7.176, 20.201], [3.584, 2.563, 17.028], [9.516, 0.669, 15.328], [3.983, 6.942, 18.082], [3.977, 8.964, 13.743], [9.969, 10.126, 18.708], [6.158, 10.341, 20.106], [2.788, 2.526, 14.833], [6.816, 5.738, 15.661], [3.06, 4.53, 14.402], [7.99, 8.521, 18.234], [3.814, 10.298, 18.018], [0.096, 2.094, 14.115], [3.363, 0.689, 18.911], [5.799, 2.995, 19.232], [1.438, 8.318, 14.005]]}, "structure_after_r2SCAN": {"cell_angstrom": [10.5, 10.5, 29.0], "elements": "O O O O O Si Si O O O O O O O Si O O Si O O O Si Si Si Si O O Si O O O Si O Si O O O O O O O Si O O O Si O Si O O Si Si O O Si O Si O O Si Si O O O Si O Si O O Si O Si Hf Hf Hf Hf Hf O O O O Hf O O Hf O Hf Hf Hf O O O O Hf O Hf O O O O O O O O O O O O O O O Hf Hf O Hf O Hf O O O Hf O Hf O O O O Hf O Hf O Hf Hf Hf O O O O O O O O O Hf O O O O O O O O Pa O Pa O Pa Pa O Pa O Pa B O O B O O O O", "tags": "11101111001111100001111010001011000001101101100001000001001011000110000121212121212221212211122211122221221121121221221211112211111121221221221111111111111111111111111111", "positions_angstrom": [[8.262, 5.318, 14.763], [2.419, 10.01, 10.186], [2.126, 4.648, 9.778], [6.349, 4.383, 5.488], [6.769, 8.81, 9.212], [6.616, 8.583, 10.847], [3.224, 5.012, 10.901], [5.814, 7.187, 11.105], [3.03, 7.819, 5.84], [0.044, 4.913, 8.219], [0.055, 7.869, 12.021], [7.1, 4.772, 10.925], [0.836, 10.36, 12.247], [8.079, 8.283, 11.491], [6.668, 1.668, 14.921], [4.617, 9.996, 6.009], [5.6, 1.878, 5.494], [1.66, 4.864, 8.275], [2.139, 3.711, 7.243], [2.899, 6.305, 11.76], [9.733, 2.905, 16.32], [0.416, 9.032, 13.088], [2.582, 9.851, 8.579], [7.954, 4.515, 5.752], [6.046, 5.81, 10.259], [3.749, 8.804, 8.189], [10.024, 2.492, 7.174], [2.183, 3.877, 5.622], [4.245, 2.244, 9.906], [4.959, 3.397, 7.568], [9.736, 9.537, 14.072], [8.71, 4.515, 10.893], [3.728, 3.622, 5.192], [8.817, 10.15, 5.888], [9.662, 0.844, 5.157], [1.021, 2.878, 5.026], [1.15, 9.013, 8.187], [7.753, 7.123, 16.236], [6.514, 6.263, 8.792], [2.187, 6.271, 7.68], [9.354, 5.992, 10.653], [3.209, 2.212, 11.152], [5.723, 0.973, 7.967], [9.646, 8.259, 9.477], [10.411, 0.245, 9.738], [6.803, 7.678, 8.039], [1.872, 5.429, 5.213], [10.202, 9.527, 8.671], [5.679, 7.827, 6.87], [5.953, 9.836, 11.601], [5.149, 3.364, 5.94], [10.038, 2.383, 5.546], [9.385, 9.998, 7.39], [8.171, 4.303, 7.368], [5.798, 0.552, 6.385], [3.098, 0.878, 8.033], [9.48, 3.697, 8.116], [8.848, 3.365, 5.006], [9.266, 3.982, 12.316], [4.233, 8.568, 6.675], [9.41, 7.573, 10.912], [9.073, 3.46, 9.681], [7.244, 10.468, 6.005], [8.555, 5.945, 5.236], [9.135, 7.288, 5.955], [3.21, 3.675, 11.87], [4.43, 1.919, 8.341], [8.223, 7.359, 7.314], [0.26, 7.228, 6.133], [1.817, 6.752, 6.168], [8.934, 8.699, 5.154], [1.158, 0.381, 10.769], [1.692, 1.555, 23.409], [6.863, 9.052, 16.539], [4.287, 3.305, 22.324], [3.224, 9.057, 15.413], [9.535, 6.805, 22.301], [3.316, 0.576, 14.939], [3.17, 5.054, 22.028], [3.937, 7.04, 20.116], [8.415, 5.056, 22.016], [4.974, 10.485, 13.182], [5.658, 3.309, 23.797], [8.1, 10.299, 23.834], [6.952, 1.554, 23.42], [3.846, 5.135, 17.385], [4.288, 6.807, 22.321], [7.094, 1.291, 18.264], [9.533, 10.305, 22.3], [2.844, 3.303, 23.845], [3.623, 1.211, 12.327], [3.516, 9.377, 17.462], [0.659, 10.358, 16.569], [6.952, 5.055, 23.417], [10.902, 3.305, 23.776], [1.696, 5.052, 23.411], [9.146, 3.58, 20.187], [6.208, 5.329, 15.94], [2.819, 7.025, 15.699], [5.697, 1.561, 21.838], [5.697, 8.555, 21.837], [8.101, 6.805, 23.832], [2.843, 6.805, 23.838], [5.595, 10.559, 17.377], [8.416, 8.554, 22.013], [10.944, 1.558, 21.819], [9.092, 1.462, 18.493], [6.24, 8.279, 18.418], [10.945, 8.559, 21.821], [1.674, 3.657, 15.72], [1.062, 1.793, 18.846], [6.954, 8.552, 23.416], [10.058, 3.29, 18.388], [8.1, 3.306, 23.834], [1.696, 8.556, 23.408], [9.382, 9.935, 20.26], [4.285, 10.308, 22.32], [5.656, 10.308, 23.792], [6.626, 2.388, 16.389], [2.842, 10.306, 23.841], [9.119, 6.704, 17.879], [5.964, 5.542, 18.672], [2.932, 2.664, 18.682], [5.163, 8.188, 16.018], [10.903, 6.806, 23.775], [5.656, 6.807, 23.797], [3.866, 3.368, 20.135], [7.426, 4.781, 19.954], [7.966, 6.727, 20.001], [1.861, 5.435, 16.708], [10.414, 6.92, 19.472], [7.624, 8.804, 19.933], [9.533, 3.306, 22.301], [5.597, 4.011, 17.287], [3.169, 1.557, 22.026], [10.944, 5.053, 21.823], [8.149, 10.688, 16.533], [3.171, 8.559, 22.027], [5.695, 5.06, 21.838], [1.381, 4.248, 18.356], [10.9, 10.311, 23.774], [8.416, 1.554, 22.022], [10.489, 6.088, 16.644], [2.562, 6.472, 13.688], [4.635, 5.07, 10.162], [8.136, 1.996, 14.283], [8.534, 4.822, 18.139], [5.388, 2.172, 14.04], [1.665, 1.913, 10.752], [2.28, 6.94, 18.18], [1.638, 9.22, 19.523], [6.385, 10.515, 14.745], [9.908, 4.064, 14.344], [0.899, 5.549, 13.966], [1.775, 7.236, 20.132], [3.987, 2.765, 16.809], [9.772, 0.836, 15.247], [4.564, 7.072, 17.95], [4.193, 8.795, 13.688], [10.622, 10.354, 18.645], [6.829, 10.563, 19.743], [3.236, 2.745, 14.64], [7.38, 5.915, 15.604], [3.564, 4.764, 14.312], [8.711, 8.736, 18.12], [4.291, 10.445, 17.888], [0.434, 2.164, 14.036], [3.821, 0.848, 18.76], [6.554, 3.087, 18.913], [1.649, 8.46, 13.978]]}, "run_times": ["melt and quench of 2 cells with the learned potential PET-MAD, 64 runs (170 atoms): 2,174 to 5,826 s each on 4 vCPUs (AMD EPYC, Intel Xeon).", "r²SCAN relaxation, 128 runs (170 atoms): 224 to 2,794 s each on 16 vCPUs (AMD EPYC, Intel Xeon).", "HSE06 single point, 4 runs (170 atoms): 547 to 1,471 s each on 16 vCPUs (AMD EPYC, Intel Xeon)."]}